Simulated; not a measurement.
{"step": "Al(CH3)BrCl* → AlBrCl* + CH3*", "face": "γ-TiAl(110)", "about": "Part of a network of reactions for the thermal atomic layer deposition of TiAl on itself. The slab was cut from the crystal at rev-vdW-DF2's lattice (a = 2.808, c = 4.064 Å), and is 8.4 Å thick, with its lowest 57% of atoms held and Al outermost. Its indices are those of the usual four-atom cell, whose a is √2 times that one. In rev-vdW-DF2 it had the lowest surface energy, by only 1 to 3%, of 8 endings of 5 low-index faces that aren't polar, each in its smallest cell, at chemical potentials midway between those of the film's equilibria with its two neighbouring solids. In rev-vdW-DF2's tests of this slab with Cl, CO and an adatom, a finer k-mesh than the energies' moved an energy of adsorption by up to 0.02 eV (1.3%), a wider cell (where the site was the same) by 0.02 eV (1.4%), and more held layers by 0.09 eV (6.0%), where the percentages are of those energies' mean size. The film is taken to be this form of the crystal, though it may grow in another, or be amorphous. The clean slab has no moment in rev-vdW-DF2, but r²SCAN+rVV10 has a magnetic state that is 5 meV an atom lower, which isn't used.", "method": "Plane-wave PAW DFT in our DFT code. rev-vdW-DF2 made the structures and vibrations, from starts that learned potentials proposed, and r²SCAN+rVV10, optB88-vdW and RPBE are single points on those structures. optB88-vdW is close kin to rev-vdW-DF2, so their agreement shows little, and RPBE has no dispersion, so it binds large fragments too weakly. A star marks what is adsorbed. Each fragment is alone in its cell on a clean face, where a film that grows is crowded and rough. Energies are electronic, with no zero-point energy unless they say so. The slab is Al48Ti36, with its lowest 48 atoms held, in a cell of 1.37 nm² by 25 Å, with a dipole correction. Its k-mesh is 2×2 shifted for structures and 3×3 for energies, which are extrapolated from a Gaussian smearing of 0.2 eV. Each energy had a search for lower electronic states. rev-vdW-DF2's also tested for a magnet, and the other methods have spin only where it found one. Wavenumbers are with the slab held still, so by the reduced mass the stretch of a bond to one of its atoms is too low, by up to about half where that atom is much the lighter. Reactants and products are each at their lowest found, and apart, from runs that aren't among those timed here. Free molecules and solids were relaxed in rev-vdW-DF2 too, in cells and meshes of their own, and each method has one cutoff for them and the slab. Atoms count as bonded within 1.22 times the sum of their covalent radii plus 0.1 Å, and hollows of different stacking aren't told apart.", "search": "The learned potential PET-MAD began 18 scans and 40 guesses with the bonds half made, and refined the lowest, which it also tried at 24 other places. Another learned potential climbed from 32 copies of the lowest tops. DFT tried 3 of the lowest paths, and a lower one may exist. Moves between sites and conformers are taken to be faster than the step. One calculator jumped between all these structures, which is the likely cause of any warning on its trajectory's energy.", "known_errors": ["Against 15 barriers of small molecules on Ru, Rh, Ir and NiAl, derived from measurements (three are those of functionals that match molecular beams, one of them RPBE), the mean absolute error was 0.41 eV (46% of the mean size) in rev-vdW-DF2, 0.50 (55%) in r²SCAN+rVV10, 0.35 (39%) in optB88-vdW and 0.16 (18%) in RPBE. On average rev-vdW-DF2 put the 7 from the gas 0.56 eV (77%) too low, the 5 splittings on the surface 0.29 eV (31%) too low and the 3 recombinations 0.28 eV (22%) too high. In rev-vdW-DF2, 29 differences between them of over 0.2 eV (0.87 on average) were 58% off, and 86% had the right sign. So rev-vdW-DF2 missed our pass mark (0.2 eV and 25%, with differences under 50% off and 85% right in sign). RPBE met it. Trends between faces are barely tested. No measured case had a halogen, a precursor or a large ligand, or was on Mo or a silicide.", "In all 26 whole reactions that were checked against tabulated enthalpies (of metal halides, carbonyls and RuO₄), all four methods put the way from the gaseous precursor to the film too far uphill, by a mean 1.6 to 1.9 eV a molecule (47% to 57% of the mean size). Their spread doesn't show this error, and how it's shared among the steps is unknown.", "A random 162 steps were searched again on PET-MAD alone, about three times as hard and from another seed. In rev-vdW-DF2 its top was over 0.1 eV lower (about 14% of a typical barrier) in 24, and that much higher in 11. Only 10 of the lower ones were converged saddles that lead to the products, and those were at most 0.5 eV lower.", "As a test of the program alone, VASP made r²SCAN+rVV10 single points on the same structures for 1099 steps of smaller fragments without spin. Its barriers differed from our DFT code's by a mean 0.004 eV (0.6% of their mean size), and by at most 0.03."], "outcome": "The top is a saddle that was converged on DFT's forces, with a negative curvature along its mode. DFT relaxations from its two sides gave the structures before and after it. Those could stop at 0.05 eV/Å, so either may be a shelf and no true minimum.", "top_above_the_reactants_eV": {"rev-vdW-DF2": 0.34, "r²SCAN+rVV10": 0.35, "optB88-vdW": 0.36, "RPBE": 0.38, "range": "0.04 eV, 11% of their mean size (0.02 eV without RPBE)"}, "top_above_the_free_molecule_eV": {"rev-vdW-DF2": -1.42, "r²SCAN+rVV10": -1.55, "optB88-vdW": -1.4, "RPBE": -0.59, "range": "0.96 eV, 77% of their mean size (0.15 eV without RPBE)", "signs": "agree"}, "reaction_energy_eV": {"rev-vdW-DF2": 0.3, "r²SCAN+rVV10": 0.34, "optB88-vdW": 0.3, "RPBE": 0.2, "range": "0.14 eV, 49% of their mean size (0.04 eV without RPBE)", "signs": "agree"}, "rates": {"about": "By transition-state theory, at kT/h over the highest in free energy of the top and the two sides, with no tunnelling, diffusion or count of equivalent paths. Where two fragments meet, a constant is per site, and is to be multiplied by both coverages. The adsorbate's atoms vibrate harmonically on a rigid slab, with imaginary modes and those under 50 cm⁻¹ raised to that, which understates the entropy of what is loosely bound.", "°C": [200, 300, 400], "forward": {"rev-vdW-DF2_zero_point_change_to_the_top_eV": -0.01, "rev-vdW-DF2_prefactor_over_the_top_at_300_°C_per_s": "1.4e+12", "log10_rate_constant_per_s": {"rev-vdW-DF2": [8.6, 9.2, 9.6], "r²SCAN+rVV10": [8.5, 9.1, 9.6], "optB88-vdW": [8.4, 9.0, 9.5], "RPBE": [8.2, 8.9, 9.4], "range": [0.4, 0.3, 0.2], "range_without_RPBE": [0.2, 0.2, 0.1]}}, "backward": {"rev-vdW-DF2_zero_point_change_to_the_top_eV": 0.01, "rev-vdW-DF2_prefactor_over_the_top_at_300_°C_per_s": "3.3e+11", "log10_rate_constant_per_s": {"rev-vdW-DF2": [11.0, 11.0, 11.1], "r²SCAN+rVV10": [11.4, 11.4, 11.4], "optB88-vdW": [10.8, 10.9, 11.0], "RPBE": [9.6, 9.9, 10.1], "range": [1.8, 1.5, 1.3], "range_without_RPBE": [0.6, 0.5, 0.4]}}, "from_the_gas": {"about": "Of an ideal gas that is trapped at every collision, and then either leaves or takes this step, on 15 sites a nm².", "collisions_per_site_and_s_at_10_Pa": [6400.0, 5800.0, 5400.0], "log10_chance_per_collision": {"rev-vdW-DF2": [0.0, 0.0, 0.0], "r²SCAN+rVV10": [0.0, 0.0, 0.0], "optB88-vdW": [0.0, 0.0, 0.0], "RPBE": [-0.2, -0.7, -1.2], "range": [0.2, 0.7, 1.2], "range_without_RPBE": [0.0, 0.0, 0.0]}}}, "in_rev-vdW-DF2": {"apart": {"Al(CH3)BrCl*": "Al to 4 Al and 1 Ti; Br to 1 Al; Cl to 1 Al", "AlBrCl*": "Al to 4 Al and 1 Ti; Br to 1 Al; Cl to 1 Al", "CH3*": "C to 1 Al"}, "along_the_path": {"before": {"eV_against_the_top_on_the_structures_mesh": -0.09, "parting_Al1–C3_Å": 2.12, "bonded": "Al to 3 Al and 1 Ti; Br to 1 Al; C to 1 Al; Cl to 1 Al"}, "top": {"eV_against_the_top_on_the_structures_mesh": 0.0, "parting_Al1–C3_Å": 2.69, "bonded": "Al to 4 Al and 1 Ti; Br to 1 Al; C to 1 Al; Cl to 1 Al"}, "after": {"eV_against_the_top_on_the_structures_mesh": -0.02, "parting_Al1–C3_Å": 3.2, "bonded": "Al to 4 Al and 1 Ti; Br to 1 Al; C to 1 Al; Cl to 1 Al"}}, "at_the_top": {"bonds_to_the_slab_Å": {"Al1–Ti(s)": [2.61], "Al1–Al(s)": [2.68, 2.8, 2.88, 2.99], "Br2–Al(s)": [2.8], "C3–Al(s)": [2.06], "Cl7–Al(s)": [2.62]}, "own_bonds_Å": {"Al1–Br2": 2.42, "C3–H4": 1.1, "C3–H5": 1.1, "C3–H6": 1.1, "Al1–Cl7": 2.26}, "bader_charge_e": -1.46, "bader_charges_e": {"Al1": 0.92, "Br2": -0.79, "C3": -0.75, "H4": -0.0, "H5": -0.01, "H6": 0.01, "Cl7": -0.85}, "work_function_eV": {"clean": 4.29, "with_it": 4.6}, "d_band_centre_of_the_bonded_atoms_when_clean_eV": 1.13, "largest_move_of_a_slab_atom_Å": 0.33, "wavenumbers_cm-1": "78i 33 49 76 96 115 144 149 176 213 346 372 414 595 621 1184 1371 1397 2906 2963 3008", "structure_Å": "Al1 0.00 0.00 1.36; Br2 1.69 -0.94 2.81; C3 -2.03 -1.47 2.34; H4 -2.38 -2.51 2.48; H5 -1.16 -1.38 3.01; H6 -2.80 -0.78 2.73; Cl7 -1.07 1.59 2.55; Ti(s) 0.09 0.09 -1.25; Al(s) 2.24 -1.30 0.09; Al(s) -2.05 -1.34 0.28; Al(s) 2.19 1.50 -0.03; Al(s) -1.95 1.55 0.08"}}, "notes": ["No barrier was sought between the gas and its adsorbed state."], "run_times": ["a search for a fragment's poses with the learned potential PET-MAD (91 atoms): 520 s on 16 vCPUs (AMD EPYC).", "a search for a step's saddles with the learned potential PET-MAD (91 atoms): 823 s on 16 vCPUs (AMD EPYC).", "rev-vdW-DF2 search for a saddle and its ends in our DFT code, with the learned potential PET-MAD choosing the steps, 2 runs (91 atoms): 206 to 400 s each on 16 vCPUs (AMD EPYC).", "rev-vdW-DF2 relaxation of a slab in our DFT code (84 atoms): 24 s on 16 vCPUs (AMD EPYC).", "rev-vdW-DF2 single point on a slab in our DFT code, with a search for lower electronic states, 3 runs (84 to 91 atoms): 22 to 276 s each on 16 vCPUs (AMD EPYC).", "r²SCAN+rVV10 single point on a slab in our DFT code, with a search for lower electronic states, 2 runs (84 to 91 atoms): 85 to 1,087 s each on 16 vCPUs (AMD EPYC, Intel Xeon).", "optB88-vdW single point on a slab in our DFT code, with a search for lower electronic states, 2 runs (84 to 91 atoms): 35 to 143 s each on 16 vCPUs (AMD EPYC, Intel Xeon).", "RPBE single point on a slab in our DFT code, with a search for lower electronic states, 2 runs (84 to 91 atoms): 26 to 44 s each on 16 vCPUs (AMD EPYC).", "searches for saddles and their ends with a learned potential, and not DFT (91 atoms): 9 s on one shared H100.", "rev-vdW-DF2 force constants of an adsorbate by finite differences in our DFT code, 2 runs (91 atoms): 348 to 1,762 s each on 16 vCPUs (AMD EPYC, Intel Xeon)."]}